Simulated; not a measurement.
{"compound": "Ti(C17H29)(C7H7)", "formula": "C24H36Ti", "g_per_mol": 372.4, "ligands_with_charges_guessed_from_their_bond_lengths": {"C17H29": "CC(C)(C)c1cc(C(C)(C)C)[c-](C(C)(C)C)c1, bound by 5 C in the start", "C7H7": "C1=CC=C[CH-]C=C1, bound by 7 C in the start"}, "crystal": "This packing is hypothetical. The start is the measured structure of Zr(C17H29)(C7H7) (at 100 K, Glöckner et al., 2012, doi:10.1039/c2dt12132h; COD 7019077), with its Zr replaced by Ti. A real crystal of the compound, if there is one, may pack or join in another way, which would probably make it less volatile. As it's used here, it's in P2_1/c and is made of molecules, with 4 C24H36Ti in a primitive cell.", "method": "Plane-wave PAW DFT in VASP 6.6.1, at 520 eV, without spin–orbit coupling. rev-vdW-DF2 relaxed the crystal, with its cell and in its starting symmetry unless a mode at Γ proved clearly unstable, and the free molecule. r²SCAN-D4, r²SCAN+rVV10 and, in all but the dearest crystals, PBE0-D4 are single points on those structures. The compound is taken to stay this crystal and to evaporate whole: melting, other crystal forms, the loss of a ligand and decomposition weren't calculated, so a value doesn't show that it can be sublimed. Each molecule is in a cube that keeps it over 9 Å from its images, with a dipole correction. The crystal's k-mesh is 2×2×1 for its energies, in a primitive cell of 9.9×10.1×20.6 Å, and repeats over at least 10.5 Å for its relaxation. PBE0's exact exchange is cut off at 7 Å in both phases. No larger or smaller molecule was tried in the vapour. Its vibrations weren't calculated, so it has no vapour pressure, and the crystal's stability is untested.", "known_errors": ["In a check against measurements, rev-vdW-DF2 met our marks for enthalpies and temperatures, but missed our mark for changes between like compounds. They're mostly halides, carbonyls, cyclopentadienyls and β-diketonates, with no amide or alkoxide. Some vibrations, single points and gases' shapes were redone after its first scores.", "On 69 measured crystals the enthalpy's mean error was 13% in rev-vdW-DF2, 13% in r²SCAN-D4, 19% in r²SCAN+rVV10 and 11% in PBE0-D4, with biases of +8%, +3%, +17% and +3%. Part of that is the measurements', as two of one compound differ by 13% on average, in the 39 that have several. In rev-vdW-DF2 the change between 92 like pairs was off by 14 kJ/mol (81% of its mean size), with the right sign in 40 of the 53 changes of 10 kJ/mol or more.", "On 29, the kelvins at which a measured pressure is reached were off by 8%, 12%, 8% and 12%, in that order of methods, and the pressures by a mean 1.0, 1.6, 1.0 and 1.7 powers of ten. For the 16 metal-organics, hypothetical packings included, log10 of the calculated pressure over the measured one averaged +1.2, +1.9, +0.1 and +2.4, and 9 M(acac)3's entropies of sublimation were 12 to 20% too high, which r²SCAN+rVV10's high enthalpies offset.", "Hypothetical packings were off by 24% in 25 enthalpies and 15% in 6 temperatures, in rev-vdW-DF2. The worst temperature, ZrBr4's, was off by -44%.", "A second DFT program, our DFT code, repeated 44 early crystals' static energies on the same structures. It differed by a mean 1.5% in r²SCAN+rVV10, but was always lower in rev-vdW-DF2: by 4 to 7% for compounds with carbon, and by up to 18% for halides.", "In small crystals, 680 eV (six tested) or finer grids (five) moved the static energies by 0.6% at most. Another 3 Å on the least vacuum and the mesh's least repeat (eleven) moved them by up to 0.3%, or 2% in SbI3. A larger cell for the vibrations moved six crystals' entropies by up to 1.6%, and their lowest optical modes by up to 7%, but in 39 whose first cell had forces of over 0.04 eV/Å it moved the entropy by up to 6%, and in 17 of those a low mode by 10 to 58%. ", "For a random 30 early molecules of over 35 atoms, a longer search of the gas's shapes, from another seed, gained at most 0.6 kJ/mol (0.3% of the static energy). "], "spin": {"net_unpaired_electrons": "0", "about": "The lowest that was found in r²SCAN, for the molecule relaxed in each of its lower spins. It's held in both phases, with the crystal's molecules parallel.", "others_in_kJ_per_mol_above_it": {"2": 95}}, "sublimation": [{"change": "Ti(C17H29)(C7H7), crystal → Ti(C17H29)(C7H7), gas", "static_energy_kJ_per_mol": {"rev-vdW-DF2": 125.8, "r²SCAN-D4": 107.3, "r²SCAN+rVV10": 130.7, "PBE0-D4": 98.3, "range": "32.4 kJ/mol, 28% of their mean size"}, "enthalpy_at_298_K_kJ_per_mol_guessed_as_2RT_less": {"rev-vdW-DF2": 120.8, "r²SCAN-D4": 102.4, "r²SCAN+rVV10": 125.7, "PBE0-D4": 93.4, "range": "32.3 kJ/mol, 29% of their mean size"}}], "parts_of_the_first_static_energy_kJ_per_mol": {"parting_the_rigid_molecules_in_rev-vdW-DF2": 132.5, "their_relaxing_in_the_gas_in_rev-vdW-DF2": -6.7, "the_D4_term_of_r²SCAN-D4": 79.9, "the_D4_term_of_PBE0-D4": 124.2}, "in_rev-vdW-DF2": {"mean_bonds_Å": {"relaxed_crystal": {"Ti–C": 2.283}, "gas": {"Ti–C": 2.274}}, "crystal": {"density_g_per_cm3": 1.213, "short_contacts_between_molecules_Å": {"H···H": 1.99, "C···C": 3.32, "C···H": 2.82}, "space_group": "P2_1/c", "hall_symbol": "-P 2ybc", "cell_Å_and_degrees": [9.948, 20.604, 12.822, 90.0, 129.095, 90.0], "fractional_sites": "Ti 0.5301 0.8330 0.7922; C 0.0276 0.8816 0.0221; C 0.0016 0.9179 0.8248; C 0.9553 0.8016 0.8446; C 0.5095 0.0377 0.8556; C 0.2987 0.0466 0.6095; C 0.2442 0.9717 0.7336; C 0.1057 0.8973 0.4354; C 0.2848 0.9485 0.3807; C 0.2825 0.8296 0.4040; C 0.9272 0.8711 0.8710; C 0.3833 0.9976 0.7264; C 0.2792 0.8946 0.4617; C 0.3045 0.8087 0.7828; C 0.3023 0.7673 0.6925; C 0.4471 0.8254 0.9179; C 0.4418 0.7320 0.7155; C 0.6236 0.8053 0.9966; C 0.6180 0.7296 0.8344; C 0.6993 0.7622 0.9593; C 0.6650 0.9328 0.8278; C 0.5971 0.8677 0.6578; C 0.7362 0.8872 0.7914; C 0.4846 0.9438 0.7179; C 0.4409 0.9014 0.6097; H 0.0253 0.9332 0.0442; H 0.1643 0.8674 0.0795; H 0.9727 0.8528 0.0596; H 0.9361 0.9116 0.7170; H 0.1409 0.9083 0.8823; H 0.9859 0.9689 0.8413; H 0.9179 0.7653 0.8850; H 0.0929 0.7944 0.8923; H 0.8794 0.7922 0.7362; H 0.6110 0.0608 0.8577; H 0.5717 0.0081 0.9471; H 0.4352 0.0764 0.8586; H 0.1942 0.0252 0.5117; H 0.3944 0.0681 0.6029; H 0.2417 0.0866 0.6274; H 0.1462 0.9417 0.6466; H 0.1776 0.0127 0.7390; H 0.3053 0.9423 0.8246; H 0.0817 0.9443 0.4612; H 0.0983 0.8593 0.4920; H 0.9993 0.8891 0.3273; H 0.1744 0.9427 0.2730; H 0.4044 0.9446 0.3931; H 0.2804 0.9976 0.4114; H 0.2953 0.7880 0.4635; H 0.3886 0.8272 0.3987; H 0.1610 0.8238 0.3005; H 0.1844 0.8350 0.7391; H 0.1810 0.7664 0.5895; H 0.4215 0.8632 0.9630; H 0.4151 0.7091 0.6271; H 0.7145 0.8301 0.0930; H 0.7054 0.7044 0.8237; H 0.8404 0.7581 0.0315; H 0.7378 0.9566 0.9252; H 0.6066 0.8320 0.6000"}, "gas": {"Ti(C17H29)(C7H7)": {"search": "The learned potential OrbMol-v2 relaxed 32 shaken starts, with any groups turned, and no other isomer tried. DFT relaxed the shape that it has in the crystal's start, and the potential's lowest. They ended within 0.3 kJ/mol. One ring was then turned halfway to its next atom and it was relaxed again, which gained under 0.3 kJ/mol, if anything.", "ligand_atoms_at_bonding_distance": "Ti has 12 C", "dipole_D": 2.41, "structure_Å": "Ti 0.788 -0.689 0.232; C 1.016 3.655 -1.745; C 2.650 1.815 -2.199; C 2.605 2.928 0.048; C -1.566 1.592 2.907; C -3.456 1.272 1.350; C -2.349 -0.698 2.482; C -3.103 -1.721 -0.662; C -3.263 0.303 -2.146; C -1.666 -1.534 -2.654; C 1.745 2.438 -1.127; C -2.110 0.663 1.800; C -2.297 -0.721 -1.503; C 1.251 -1.568 2.221; C 0.455 -2.497 1.488; C 2.376 -0.815 1.773; C 0.582 -2.903 0.126; C 2.989 -0.823 0.484; C 1.546 -2.490 -0.838; C 2.619 -1.567 -0.675; C 0.030 1.477 0.610; C -0.103 0.600 -1.473; C 0.661 1.479 -0.662; C -1.139 0.643 0.599; C -1.221 0.073 -0.740; H 0.409 3.349 -2.611; H 1.746 4.410 -2.081; H 0.346 4.124 -1.007; H 3.230 0.975 -1.792; H 3.356 2.570 -2.580; H 2.066 1.444 -3.056; H 2.001 3.477 0.788; H 3.384 3.615 -0.318; H 3.097 2.089 0.561; H -1.470 2.633 2.561; H -0.588 1.251 3.280; H -2.268 1.584 3.755; H -4.007 0.616 0.666; H -3.294 2.236 0.841; H -4.096 1.450 2.229; H -2.617 -1.494 1.782; H -3.165 -0.600 3.218; H -1.446 -1.014 3.024; H -3.716 -1.236 0.106; H -2.439 -2.451 -0.172; H -3.788 -2.277 -1.321; H -3.771 0.919 -1.393; H -4.031 -0.222 -2.738; H -2.711 0.979 -2.818; H -2.456 -2.106 -3.166; H -0.915 -2.244 -2.277; H -1.190 -0.894 -3.410; H 0.880 -1.310 3.214; H -0.437 -2.858 1.999; H 2.744 -0.056 2.467; H -0.226 -3.533 -0.252; H 3.774 -0.081 0.333; H 1.374 -2.831 -1.860; H 3.151 -1.306 -1.591; H 0.385 2.032 1.472; H 0.122 0.362 -2.510"}}}, "run_times": ["r²SCAN single point on a molecule, to choose its spin, in VASP, 4 runs (61 atoms): 87 to 263 s each on 16 vCPUs (AMD EPYC, Intel Xeon).", "rev-vdW-DF2 relaxation of a molecule in VASP, 4 runs (61 atoms): 1,306 to 3,372 s each on 16 vCPUs (AMD EPYC).", "rev-vdW-DF2 relaxation of a crystal and its cell in VASP (244 atoms): 5,352 s on 32 vCPUs (AMD EPYC).", "single points on a crystal, up to r²SCAN+rVV10, in VASP (244 atoms): 1,138 s on 32 vCPUs (AMD EPYC).", "single points on a crystal, up to PBE0, in VASP (244 atoms): 10,757 s on 32 vCPUs (AMD EPYC).", "rev-vdW-DF2 single point on a molecule in its crystal's shape, in VASP (61 atoms): 162 s on 16 vCPUs (AMD EPYC).", "a search of a molecule's shapes, with the learned potential OrbMol-v2 (61 atoms): 271 s on 8 vCPUs (Intel Xeon).", "single points on a molecule, up to r²SCAN+rVV10, in VASP (61 atoms): 501 s on 16 vCPUs (AMD EPYC).", "single points on a molecule, up to PBE0, in VASP (61 atoms): 615 s on 16 vCPUs (AMD EPYC)."]}